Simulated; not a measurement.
{"formula": "Rb2Ba3Cu2Sb2S10", "space_group": "C2/m", "property": "relaxed structure and formation energy", "method": {"name": "r²SCAN+rVV10", "program": "dft", "known_error": "On compounds with a large volume per atom in our tests, it missed measured formation enthalpies by 0.06 eV per atom and volumes by 1.7% on average. Its competing phases and elements may have used any of our builds. Put on one zero, their energies agreed within 0.13 meV per atom in nine of ten, but about one magnetic run in fifty ended in another state."}, "notes": ["A learned potential took the relaxation's first steps, and DFT finished it. No distortion of lower symmetry was looked for, except any that an order of spins or orbitals brings, so the crystal may be unstable against one.", "The values with spin–orbit coupling rest on a further run, with no atom moved. All the others leave it out.", "The hull is built from a list of measured and predicted phases of these elements, in the same method. Most of those were relaxed by a learned potential and then loosely by DFT, which in a few left the potential's cell as it was.", "In our tests the cohesive energies of 22 transition metals missed by 0.4 eV per atom on average, and a compound carries its elements' errors in proportion.", "A label such as Ba1 counts that element's sites, in the structure's order.", "Our list of phases has no other structure of this formula, so none was compared.", "r²SCAN+rVV10 puts Cu's and Ag's filled d levels too high, so such a compound's gap is typically 0.6 to 1.1 eV too narrow, and can close."], "values": {"formation_energy_eV_per_atom": -1.251, "energy_above_hull_meV_per_atom": 0, "cohesive_energy_eV_per_atom": 4.04, "band_gap_eV": 1.5, "gap_is_direct": false, "least_direct_gap_eV": 1.57, "density_g_per_cm3": 4.36, "volume_Å3_per_atom": 25.53, "magnetic_order": "none", "formation_energy_with_spin_orbit_eV_per_atom": -1.249, "band_gap_with_spin_orbit_eV": 1.49, "least_direct_gap_with_spin_orbit_eV": 1.56, "dimensions_of_bonding": 3, "is_polar": false, "nearest_neighbours_Å": {"S–S": 2.15, "Cu–S": 2.25, "Sb–S": 2.43, "Ba–S": 3.18, "Rb–S": 3.39}, "neighbours": {"Rb": "9 S at 3.39 to 3.68 Å", "Ba1": "8 S (4 at 3.18 and 4 at 3.21 Å)", "Ba2": "11 S at 3.25 to 3.75 Å and 2 Cu at 3.38 Å", "Cu": "4 S (2 at 2.25 and 2 at 2.38 Å) [CuS₄ tetrahedron, angles 101 to 123°]", "Sb": "3 S (2 at 2.43 and 1 at 2.44 Å) [SbS₃ trigonal pyramid]", "S1": "2 Cu at 2.38 Å, 1 Sb at 2.44 Å, 3 Ba (1 at 3.51 and 2 at 3.75 Å) and 1 Rb at 3.55 Å", "S2": "1 S at 2.15 Å, 1 Cu at 2.25 Å (S–S–Cu 118°), 3 Ba (1 at 3.21, 1 at 3.34 and 1 at 3.54 Å) and 2 Rb at 3.42 and 3.68 Å", "S3": "1 Sb at 2.43 Å, 3 Ba (1 at 3.18, 1 at 3.25 and 1 at 3.29 Å) and 2 Rb at 3.39 and 3.49 Å"}, "shortest_distances_of_other_pairs_Å": {"Cu–Cu": 3.05, "Cu–Sb": 3.56, "Sb–Sb": 3.65, "Ba–Sb": 3.86, "Rb–Rb": 3.9, "Rb–Sb": 3.99}, "lowest_mixture_of_other_formulas": [{"formula": "Ba3Sb2S7", "space_group": "C2/c", "share_of_atoms": 0.474, "formation_energy_eV_per_atom": -1.464, "structure_is_from": "the Materials Project"}, {"formula": "Rb3SbS4", "space_group": "Pnma", "share_of_atoms": 0.21, "formation_energy_eV_per_atom": -1.087, "structure_is_from": "the Materials Project"}, {"formula": "RbCu3S3", "space_group": "Pm-3n", "share_of_atoms": 0.184, "formation_energy_eV_per_atom": -0.603, "structure_is_from": "Alexandria"}, {"formula": "BaCuS2", "space_group": "P4/nmm", "share_of_atoms": 0.105, "formation_energy_eV_per_atom": -1.389, "structure_is_from": "the Materials Project"}, {"formula": "BaS", "space_group": "Fm-3m", "share_of_atoms": 0.026, "formation_energy_eV_per_atom": -2.448, "structure_is_from": "the Materials Project"}], "energy_above_that_mixture_meV_per_atom": -6}, "structure": {"cell": {"a": 15.878, "b": 7.344, "c": 9.257, "beta": 116}, "sites": [["Rb", "4i", 0.2895, 0, 0.066], ["Ba", "2a", 0, 0, 0], ["Ba", "4i", 0.1664, 0, 0.5098], ["Cu", "4h", 0, 0.2927, 0.5], ["Sb", "4i", 0.4331, 0, 0.7814], ["S", "4i", 0.3825, 0, 0.4919], ["S", "8j", 0.0653, 0.1464, 0.738], ["S", "8j", 0.1698, 0.2551, 0.2198]], "relaxed_in": "r²SCAN+rVV10", "before_relaxation": {"source": "a calculated one from the Open Quantum Materials Database", "space_group": "C2/m", "cell": {"a": 16.124, "b": 7.412, "c": 9.355, "beta": 115.6}, "sites": [["Rb", "4i", 0.2912, 0, 0.0677], ["Ba", "2a", 0, 0, 0], ["Ba", "4i", 0.1662, 0, 0.5108], ["Cu", "4h", 0, 0.2945, 0.5], ["Sb", "4i", 0.4321, 0, 0.7807], ["S", "4i", 0.3835, 0, 0.4928], ["S", "8j", 0.0638, 0.1459, 0.7367], ["S", "8j", 0.1698, 0.2542, 0.2205]]}}, "notes_on_the_results": {"notes": ["Through its 8 S, Ba1 shares faces with 2 Ba, edges with 2 Ba, and corners with 4 Ba, 4 Cu and 4 Sb. Through its 11 S, Ba2 shares faces with 4 Ba, 2 Cu and 1 Sb, edges with 1 Ba and 2 Sb, and corners with 4 Ba and 4 Cu. Through its 4 S, Cu shares faces with 2 Ba, an edge with 1 Cu, and corners with 6 Ba and 2 Sb. Through its 3 S, Sb shares a face with 1 Ba, edges with 2 Ba, and corners with 2 Ba and 2 Cu. That count leaves out Rb.", "The formation energy is relative to bcc Rb, bcc Ba, fcc Cu, rhombohedral Sb and orthorhombic S₈.", "The relaxed crystal is itself among the listed phases, one from our own calculations.", "No moments survive from a start with parallel spins.", "The band gap is indirect, from a point near k = (1.03, 0.4, −0.47) to a point near k = (0.72, 0.33, 0.06). The least direct gap lies at a point near k = (0, 0.62, 0). Here k is in the reciprocal axes of the conventional cell."]}, "run_times": {"relaxation_and_ground_state": ["r²SCAN+rVV10 single point, 2 runs (19 atoms): 12 s (3×3×3 k-mesh, spin-polarised) and 12 s (100 k-points) on 16 vCPUs (AMD EPYC).", "r²SCAN+rVV10 single point (19 atoms, 16 k-points): 11 s on 4 vCPUs (AMD EPYC).", "r²SCAN+rVV10 relaxation (19 atoms, 3×3×3 k-mesh, 7 steps): 14 s on 16 vCPUs (AMD EPYC).", "r²SCAN+rVV10 single point with band energies, 3 runs (19 atoms, 3×3×3 k-mesh): from 11 s (bands at 17 k-points) to 23 s (bands at 67 k-points) on 16 vCPUs (AMD EPYC), summing to 53 s.", "r²SCAN+rVV10+SOC single point with band energies (19 atoms, 16 k-points, bands at 13 k-points): 23 s on 16 vCPUs (AMD EPYC).", "Together these used 31 vCPU-minutes."]}}